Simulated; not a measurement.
{"formula": "K2SeBr6", "space_group": "P4/mnc", "property": "point defect", "of": {"defect": "S on Br's site", "site": ["Br", "4e", 0, 0, 0.2403]}, "method": {"name": "r²SCAN+rVV10 supercell at one k-point, searched from several starting structures in PBEsol, corrected for its size, and set against HSE06's band edges", "program": "VASP 6.6.1, with our DFT code for the band edges and the permittivity, and pydefect 0.10.1 for the correction", "known_error": "Twenty-four acceptors' levels were 0.26 eV from measured ones on average, and mostly too deep, and localised holes were up to 0.8 eV too deep; formation energies were 0.5 eV off for Schottky and Frenkel pairs, nearly all in halides, and a like calculation of neutral oxygen vacancies was 0.8 eV off."}, "notes": ["Charges from +1 to −1 were calculated, in a supercell of 54 atoms whose images lie 10.1 Å apart. There, at one mean-value k-point, away from Γ, VASP relaxed 13 defect structures with PBEsol, and then, with r²SCAN+rVV10, the best at each charge that the defect held. A relaxation stops, often at its first step in the second functional, once it is predicted to gain under 4 meV more in the first or 8 meV in the second, and that gain is counted. One that runs out of steps may have up to 50 meV left. The size correction (after Kumagai and Oba) uses a static permittivity of 7.9 to 10.6 by axis. Of two sites it is on the one that is lowest at a charge of −1, by 0.02 eV in PBEsol. Its other charges were started only there, and on another site its levels may differ.", "The remaining notes are on the crystal's structure and ground state.", "The gap of a halide in r²SCAN+rVV10 is typically 25 to 35% too narrow, by our tests."], "caution": "Some of these results are doubtful; see the notes after them.", "values": {"host_band_gap_eV": 2.48, "stable_charges": [1, 0, -1], "transition_levels": [{"charges": "+1/0", "above_valence_band_eV": null, "below_conduction_band_eV": null}, {"charges": "0/-1", "above_valence_band_eV": 1.16, "below_conduction_band_eV": 1.32, "kind": "hole localised at the defect"}], "formation_energy_with_fermi_level_at_valence_band_top_eV": {"+1": 0.68, "0": 1.11, "-1": 2.26}, "formation_energy_with_fermi_level_in_mid_gap_eV": 1.03, "growth_for_these_energies": {"chemical_potentials_from_elements_at_0_K_eV": {"S": 0.0, "Br": -0.3}, "in_equilibrium_with": ["elemental S", "elemental Se", "solid KBr from the Materials Project"]}, "unpaired_electrons": {"+1": 0, "0": 1, "-1": 0}, "capture_of_a_carrier": {"charge_before": 0, "captures": "electron", "zero_phonon_line_eV": 1.32, "relaxation_energy_eV": 0.97, "mean_phonon_energy_meV": 20, "huang_rhys_factor": 49.7, "classical_barrier_to_nonradiative_capture_eV": 0.03, "emission_peak_if_radiative_eV": null, "emission_width_at_300_K_eV": null}}, "structure": {"cell": {"a": 7.163, "c": 10.763}, "sites": [["K", "4d", 0, 0.5, 0.25], ["Se", "2a", 0, 0, 0], ["Br", "4e", 0, 0, 0.2403], ["Br", "8h", 0.2053, 0.2957, 0]], "relaxed_in": "r²SCAN+rVV10", "starting_structure": "a calculated one from the Materials Cloud three-dimensional crystals database, as copied in the data set Massive Atomic Diversity"}, "ground_state": {"method": "r²SCAN+rVV10", "program": "our DFT code", "energy_above_hull_meV_per_atom": 0, "magnetic_order": "none"}, "notes_on_the_results": {"notes": ["Aligned by the mean electrostatic potential, HSE06's valence-band top lies 0.24 eV below r²SCAN+rVV10's, and its conduction-band bottom 0.23 eV above r²SCAN+rVV10's, whose gap is 2.01 eV with the supercell's settings. Unless it is said below, a deep level stays put while those edges move, so its depth changes by that edge's shift.", "The level (+1/0) isn't settled, since if the localised hole comes out too deep, it comes out too near the valence band. The crossing (+1/−1) doesn't depend on that, and lies 0.79 eV above the valence-band top. At the level (0/−1) the hole is localised on a single S (one with 4 K and 1 Se neighbours). Its energy is taken from the orbital that it empties, in the distorted cell with that orbital filled, since r²SCAN would spread it out, and moves with the valence-band top from r²SCAN to HSE06.", "At a charge of −1, it has 1 Se at 2.12 Å and 4 K at 3.44 to 3.48 Å, where Br had 1 Se at 2.59 Å and 4 K at 3.58 Å. At a charge of +1, it has 1 Br at 2.23 Å, 1 Se at 2.42 Å and 2 K at 3.35 to 3.52 Å, where Br had 1 Se at 2.59 Å and 4 K at 3.58 Å (of which 2 K are now 4.29 to 4.65 Å away), and lies 0.9 Å off the site, and one Br atom has moved 1.0 Å off its site. At a charge of 0 the defect has the localised hole. 67% of its orbital is on one S, with 25% in all on two Br nearby. The S's bond to Se, of 2.12 Å, lengthens by 0.12 Å, and its 4 bonds to K, of 3.44 to 3.48 Å, lengthen by between 0.11 and 0.40 Å. The S moves 0.18 Å relative to those neighbours.", "By these energies the crystal can't form from Br₂ at 1000 K and 1 bar (−1.08 eV for Br), so the growth that needs the least of that gas is taken, whether or not it is the best.", "At a charge of 0 the defect can capture an electron from the conduction-band bottom, which frees 1.32 eV. The atoms then move, by 6.8 amu^½ Å in mass-weighted distance, and give 0.97 eV to phonons, so the emission peaks at 0.35 eV. Of that relaxation, 0.22 eV is the correction for the cell's size, mostly for the ions' polarisation beyond it. The motion and its forces are only those within the cell. By the forces that set off that motion, the phonons' mean energy is 20 meV, and so the Huang–Rhys factor is 50. That makes the band 0.32 eV wide at half its height in the cold, and 0.54 eV at 300 K. The two states' parabolas cross 0.03 eV up, which is the classical barrier to capture without light. Any error in HSE06's gap passes into these energies. Stiff modes rule the phonons' mean energy, so the Huang–Rhys factor is a lower bound. By these energies so much of what the capture frees goes to phonons that it would hardly give light, so its peak and width are only for information. The electron is taken from its band's edge, though by this method it first traps itself in this crystal, by 0.50 eV, which would lower the zero-phonon line by as much. In our tests in GaN, this method's emission peaks were 0.15 to 0.9 eV too low.", "At a charge of +1 and 0 at least one starting structure didn't settle, or rearranged the whole cell, and is left out.", "By this method a hole also traps itself in the perfect crystal, by 0.42 eV, so no more than the rest of its depth binds it to the defect.", "These numbers aren't settled, and are only for information. Counted from the valence-band top, the runs put the level (+1/0) at 0.43 eV.", "With the Fermi level less than 0.21 eV below the conduction-band bottom its energy is below zero, so it would form until it had pushed the Fermi level back.", "Only the nearest neighbours are listed, so longer bonds may be left out. HSE06 often makes so wide a gap too narrow, by a few tenths of an eV or, in the widest, by over 2 eV, so levels may lie further from one edge or both than is given, and one just inside the true gap may be missed. The edges' error also passes into the formation energies of charged states, and of those with a shallow or localised carrier.", "Another form of this crystal is 2 meV per atom lower, so this one may be unstable to a distortion that this supercell can't hold."]}, "run_times": {"this_property": ["Our DFT code, r²SCAN single point, 2 runs (18 atoms): 12 s (36 k-points) and 15 s (72 k-points) on 4 vCPUs (AMD EPYC).", "Our DFT code, r²SCAN single point with band energies (18 atoms, 36 k-points, bands at 30 k-points): 11 s on 16 vCPUs (AMD EPYC).", "Our DFT code, r²SCAN single point with band energies (18 atoms, 36 k-points, bands at 13 k-points): 17 s on 4 vCPUs (AMD EPYC).", "Our DFT code, HSE06 single point (18 atoms, 32 k-points): 50 s on 32 vCPUs (Intel Xeon).", "Our DFT code, r²SCAN single point with band energies (18 atoms, 32 k-points, bands at 4 k-points): 13 s on 4 vCPUs (Intel Xeon).", "Our DFT code, r²SCAN DFPT Γ-point phonons, permittivity and Born charges with their ground state (18 atoms, 36 k-points, further k-points of its own for the field's response): 88 s on 16 vCPUs (Intel Xeon).", "pydefect, finite-size charge corrections, 21 runs: 2 to 4 s each on 4 vCPUs (AMD EPYC), summing to 54 s.", "Its runs, timed or not, include those on the perfect crystal, and any on an element, but not those behind its hull of competing phases."]}}